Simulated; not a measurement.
{"formula": "Sr5TeSe4", "space_group": "I4/m", "property": "band gap under pressure", "method": {"name": "r²SCAN+rVV10, from cells of slightly less and more volume with the shape and atoms relaxed, at 0 K", "program": "dft", "known_error": "In our tests of r²SCAN on nine mostly stiff crystals without moments, the gap's dE/d ln V was on average 1.0 eV from the measured one and its dE/dP 7 meV per GPa, though a soft crystal's error per GPa can be many times that."}, "notes": ["The slopes leave out spin–orbit coupling, which can change them.", "The remaining notes are on the crystal's structure and ground state.", "The gap in r²SCAN+rVV10 is typically 20 to 30% too narrow, by our tests.", "With spin–orbit coupling a gap in r²SCAN+rVV10 is usually too narrow, so it needn't be nearer the real one than the gap without."], "structure": {"cell": {"a": 10.001, "c": 6.344}, "sites": [["Sr", "2a", 0, 0, 0], ["Sr", "8h", 0.1907, 0.3953, 0], ["Te", "2b", 0, 0, 0.5], ["Se", "8h", 0.1025, 0.6991, 0]], "relaxed_in": "r²SCAN+rVV10", "starting_structure": "a calculated one from the Alexandria database"}, "values": {"gap_slope_with_pressure_meV_per_GPa": -51.4, "gap_slope_with_log_volume_eV": 2.27, "least_direct_gap_slope_with_log_volume_eV": 2.11, "hydrostatic_bulk_modulus_GPa": 44.2}, "ground_state": {"method": "r²SCAN+rVV10", "program": "dft", "energy_above_hull_meV_per_atom": 18, "band_gap_eV": 2.45, "band_gap_with_spin_orbit_eV": 2.27, "magnetic_order": "none"}, "notes_on_the_results": {"notes": ["With 2% less and more volume (steps of 0.02 in ln V), and the shape and atoms relaxed, the pressure changes by +0.92 and −0.85 GPa, which is a bulk modulus of 44.2 GPa. Each 1% of volume changes a by 0.33% and c by 0.34%.", "The r²SCAN+rVV10 gap changes by −47 meV when squeezed and by +44 meV when stretched, so dE/d ln V is 2.27 eV and dE/dP is −51.4 meV per GPa.", "The least direct gap changes by −43 meV when squeezed and by +41 meV when stretched, so its dE/d ln V is 2.11 eV and its dE/dP is −47.7 meV per GPa."]}, "run_times": {"this_property": ["r²SCAN+rVV10 relaxation in a fixed cell, 5 runs (10 atoms, 160 k-points): from 10 s to 13 s (both of those: 1 step) on 16 vCPUs (AMD EPYC), summing to 60 s.", "r²SCAN+rVV10 single point with band energies, 3 runs (10 atoms, 32 k-points, bands at 39 k-points): 21 to 27 s each on 4 vCPUs (AMD EPYC), summing to 73 s.", "Together these used 21 vCPU-minutes."]}}